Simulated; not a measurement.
{"formula": "LaNi2Ga5", "space_group": "Immm", "property": "optical response and colour of a metal", "method": {"name": "r²SCAN", "program": "dft", "known_error": "In our tests on 21 metals, its reflectance near 633 nm missed the measured one by 4 percentage points in the median, but by 19 to 28 in copper, TiN and AuAl₂, and in an earlier test by 38 in VN."}, "notes": ["The spectrum is that of independent particles, without local fields or spin–orbit coupling. The free electrons' damping isn't calculated, but taken as 0.1 eV. The transitions between bands are smeared by 0.1 eV, and their lifetimes, which would smooth peaks and dips, are left out.", "A reflectance is a flat surface's at normal incidence, and the colour is that of its mirror reflection in daylight. They and ε are means over polarisations. The film is free-standing and has that mean ε, and the sunlight is AM1.5G. The sphere is far smaller than the wavelength, and a value for a range is a mean over photon energy. The dip is the lowest clear local minimum from 390 to 750 nm, and its place is only rough.", "r²SCAN misplaces the f levels of La, so the transitions from or to them are unreliable.", "The lowest plasmon is taken as the first energy at which ε₁ rises through zero with an ε₂ under 2, or under 5 if that zero is sharp. The strongest peak of energy loss can lie far higher. Over 8 eV ε₁ often grazes zero, so the plasmon can be many eV wide, and another zero could have counted. Its energy hasn't been tested against measurement."], "values": {"unscreened_plasma_energy_of_free_electrons_eV": 5.0, "least_unscreened_plasma_energy_over_polarisations_eV": 4.32, "polarisation_of_plasmon_and_onset": "along a", "lowest_plasmon_eV": 13.94, "interband_onset_eV": null, "reflectance_percent": {"450 nm": 50, "550 nm": 54, "633 nm": 57, "650 nm": 57}, "permittivity_at_633_nm": {"ε1": -2.3, "ε2": 23}, "dip_in_reflectance": {"wavelength_nm": 410, "reflectance_percent": 48}, "interband_ε2": {"0.5 eV": 40, "0.75 eV": 42, "1 eV": 32, "1.25 eV": 25, "1.5 eV": 24, "2 eV": 22, "3 eV": 16, "5 eV": 9.7}, "plasmonic_quality_−ε1/ε2_at_633_nm": 0.1, "colour_CIELAB": {"L*": 79, "a*": 1, "b*": 5, "C*": 5}, "sunlight_absorbed_by_an_opaque_piece_percent": 41, "daylight_through_a_10_nm_film_percent": 23, "width_of_hyperbolic_range_eV": 0.0, "absorption_of_a_small_sphere_in_water_um2_per_um3": {"400 to 700 nm": 14, "700 to 1350 nm": 5.3}, "mean_interband_ε2_from_800_to_2500_nm": 32}, "structure": {"cell": {"a": 4.021, "b": 6.897, "c": 9.697}, "sites": [["La", "2a", 0, 0, 0], ["Ni", "4j", 0.5, 0, 0.2662], ["Ga", "2d", 0.5, 0, 0.5], ["Ga", "8l", 0, 0.1916, 0.3423]], "relaxed_in": "r²SCAN", "starting_structure": "a calculated one, made by putting other elements into a structure from the Materials Project or the Crystallography Open Database and relaxing it with the learned potential PET-OMat"}, "ground_state": {"method": "r²SCAN", "program": "dft", "energy_above_hull_meV_per_atom": 7, "magnetic_order": "none"}, "notes_on_the_results": {"notes": ["The free electrons' plasma energy is 5.00 eV (5.4 along a, 4.3 along b and 5.2 along c). The plasmon is given for light polarised along a, where the crystal conducts best. That polarisation's ε₁ first rises through zero at 1.58 eV, but with an ε₂ of 20 that is too damped to count as a plasmon. The lowest zero that is sharp, or has little loss, is the plasmon at 13.94 eV.", "For light polarised along a, the ε₂ of the transitions between bands is already over 1 at 0.3 eV, the lowest energy that is looked at, so no onset is given. A clear window, in which it stays under 1 just above the plasmon, is looked for only where the plasmon lies under 5 eV.", "At 633 nm, by axis, ε is −1.2 + 20i along a, 0.58 + 21i along b and −6.2 + 26i along c. Depending on the polarisation, it reflects 55% along a, 54% along b and 63% along c, a contrast of 8 points by the unrounded values.", "The absorption of a small sphere of it in water has no strong, clear peak between 0.5 and 5 eV, but rises to 55 μm² per μm³ by 5 eV. The sphere's plasmon needs ε₁ near −3.5 and a small ε₂.", "From 1.29 eV to 2.94 eV, ε₁ is negative for one polarisation and positive for another, and that is the widest of several such stretches. But to count as hyperbolic it has to be larger in size than ε₂ in both, and no such range is 0.05 eV wide. Within that stretch it comes nearest at 2.72 eV, where ε is 0.82 + 18i along a, 3.7 + 17i along b and −2.7 + 12i along c."]}, "run_times": {"this_property": ["r²SCAN single point with independent-particle optics (8 atoms, 540 k-points, 63 empty bands, k·p interpolation between the k-points): 54 min on 4 vCPUs (AMD EPYC)."]}}